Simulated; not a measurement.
{"formula": "Y4PdS3", "space_group": "Cmmm", "property": "orbital make-up of the electronic states", "method": {"name": "r²SCAN, with Löwdin's projections of the states", "program": "our DFT code", "known_error": "In our tests on 61 crystals, our DFT code and VASP agreed within 0.05 eV on a centre and 1 point on a share nine times in ten, but another choice of orbitals often changes a share by 10 to 60% of itself, and typically moves a centre by 0.1 eV, or by 0.3 for an early metal's d and 0.7 for a metal's p."}, "notes": ["Our DFT code projects the states on free atoms' orbitals, made orthogonal by Löwdin's method, and our own script averages over energy, so counts and shares are approximate.", "A shell's centre is the mean energy of the middle 80% of its filled states, over all its element's atoms, and its marks are the means around their 10% and 90% points. Its count includes its share of the bonds, so a formally empty shell has one too.", "Energies are from the Fermi level, and states are counted down to −12 eV, or −17 for Y 4d and S 3p. A shell may have gaps between its marks, so its centre is a mean and needn't be a level. Weight in a distant band can pull a mark far out, and the centre too.", "Densities of states are of both spins, and are converged to about 5%, except beside narrow peaks and in dips. Those at the Fermi level are averaged over about 0.1 eV, so beside a steep edge they take in its tail.", "The rest of the states lies in shells that aren't named, such as most elements' outer s, or in no orbital, as between the atoms. Most metals' empty p shells aren't projected on, so their neighbours' counts and shares take in part of that weight.", "The d shell of Y is wide enough to take in part of the neighbours' states, so its weight in the filled states and at the Fermi level can be too high."], "values": {"filled_shells": {"Y 4d": {"electrons_per_atom": 2.1, "centre_eV": null, "lower_mark_eV": null, "upper_mark_eV": -0.3}, "Pd 4d": {"electrons_per_atom": 9.3, "centre_eV": -3.62, "lower_mark_eV": -4.2, "upper_mark_eV": -3.3}, "S 3p": {"electrons_per_atom": 4.7, "centre_eV": -5.2, "lower_mark_eV": -6.2, "upper_mark_eV": -4.1}}, "states_at_the_fermi_level_per_eV_per_atom": 0.43, "mean_states_per_eV_per_atom_in_ranges_from_the_fermi_level": {"−1.5 to 0 eV": 0.33, "−0.3 to 0 eV": 0.47, "0 to 0.3 eV": 0.55, "0 to 1.5 eV": 0.5}, "shares_at_the_fermi_level_percent": {"Y 4d": 77, "S 3p": 5, "Pd 4d": 2, "the rest": 15}, "states_at_the_fermi_level_per_eV_per_atom_of_its_element": {"Y 4d": 0.67, "Pd 4d": 0.082, "S 3p": 0.06}}, "structure": {"cell": {"a": 8.008, "b": 11.254, "c": 3.901}, "sites": [["Y", "4g", 0.2504, 0, 0], ["Y", "4j", 0, 0.2476, 0.5], ["Pd", "2c", 0.5, 0, 0.5], ["S", "2d", 0, 0, 0.5], ["S", "4e", 0.25, 0.25, 0]], "relaxed_in": "r²SCAN", "starting_structure": "a calculated one from the Alexandria database"}, "ground_state": {"method": "r²SCAN", "program": "our DFT code", "energy_above_hull_meV_per_atom": 42, "magnetic_order": "none"}, "notes_on_the_results": {"notes": ["Part of Y 4d lies far down, among the s bands, which pull its lower mark down to −9.4 eV, and can pull its centre too, which comes out at −3.23 eV, so neither is given as a value.", "Within 1.5 eV of the Fermi level the density of states, per eV and atom and averaged over about 0.1 eV, is highest (0.65) at +0.25 eV. It stays above half of that from −0.88 to +0.42 eV. Unaveraged, it is under 0.002, as in a gap or a very light band, from about −2.03 to −1.13 eV."]}, "run_times": {"this_property": ["Our DFT code, r²SCAN single point with density of states (8 atoms, 324 k-points, 1,700-point k-mesh for the density of states): 16 s on 16 vCPUs (AMD EPYC)."]}}